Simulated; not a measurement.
{"formula": "Ag2MgPdF6", "space_group": "C2/m", "property": "electric field gradients and quadrupole couplings", "method": {"name": "r²SCAN", "program": "dft", "known_error": "In our tests on 74 crystals, 83 quadrupole couplings of various elements lay typically 10% from the measured ones, and within 25% four times in five, though small ones can be far off."}, "notes": ["The gradients are for atoms at rest. Vzz is the tensor's principal value of largest size. A coupling is the size of eQVzz/h, for the isotope's tabulated quadrupole moment Q (Stone, IAEA, INDC(NDS)-0833, 2021). A site's number counts its element's sites in the structure's order.", "The remaining notes are on the crystal's structure and ground state.", "r²SCAN puts Cu's and Ag's filled d levels too high, so such a compound's gap is typically 1 to 2 eV too narrow, and can close."], "structure": {"cell": {"a": 10.553, "b": 5.428, "c": 4.789, "beta": 106.04}, "sites": [["Ag", "4i", 0.282, 0, 0.7692], ["Mg", "2a", 0, 0, 0], ["Pd", "2d", 0, 0.5, 0.5], ["F", "4i", 0.1695, 0, 0.2862], ["F", "8j", 0.0799, 0.2562, 0.8008]], "relaxed_in": "r²SCAN", "starting_structure": "a calculated one from the Alexandria database"}, "values": {"sites": {"Ag": {"Vzz_1e21_V_per_m2": -6.29, "asymmetry": 0.66}, "Mg": {"Vzz_1e21_V_per_m2": -1.83, "asymmetry": 0.05, "Vzz_axis": "towards a neighbouring F", "isotope": "25Mg", "quadrupole_coupling_size_MHz": 8.82, "highest_NQR_line_MHz": 2.65}, "Pd": {"Vzz_1e21_V_per_m2": null}, "F1": {"Vzz_1e21_V_per_m2": 4.38, "asymmetry": 0.54}, "F2": {"Vzz_1e21_V_per_m2": 13.3, "asymmetry": 0.12}}}, "ground_state": {"method": "r²SCAN", "program": "dft", "energy_above_hull_meV_per_atom": 29, "magnetic_order": "none"}, "notes_on_the_results": {"notes": ["In 10²¹ V/m², Vzz comes out as −25.5 (asymmetry 0.10) at Pd. That isn't given as a value, since it's what is left of large parts that cancel, on which our codes have disagreed."]}, "run_times": {"this_property": ["r²SCAN single point with electric field gradients (10 atoms, 300 k-points): 13 s on 4 vCPUs (AMD EPYC)."]}}